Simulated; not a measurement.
{"material": "amorphous SiO₂/largely crystalline HfO₂ with an oxide layer of 75% Zr and 25% Ce", "family": "dipole layers between amorphous silica and largely crystalline hafnia", "design": {"dopant": "Ce", "codopant": "Zr", "share": 75}, "added_cations_1e14_per_cm2": {"Ce": 1.81, "Zr": 5.44}, "method": "Learned potentials made this structure. NEP89 quenched the two films, and PET-MAD relaxed them, and then, with every mass set to 25 u, melted the middle of the stack at 5000 K, held it at 3200 K for 4.5 ps, cooled it to 1400 K in 9 ps and then to 100 K, and relaxed it. r²SCAN at 500 eV (PAW, Γ point, dipole correction) then relaxed it for up to 12 steps, towards 0.12 eV/Å. Atoms tagged 0 stayed where the potentials put them, and those tagged 2 moved as one body. The undoped stacks' and crystalline oxides' values were calculated beforehand in the DFT code, with the same PAW files. A threshold shift is the vacuum step of a blank, which is the same stack with a layer of HfO₂, less this stack's.", "check_against_measurements": "This method missed its check: for six elements, differences between mean shifts were 0.32 V off, where 0.25 was allowed and predicting no change gives 0.44. That supports a large change's direction, and not its size. The other quantities are unchecked. No measured shift was compared for Ce. No measured shift was compared for Zr.", "limits": "There is no silicon channel, gate metal or fixed charge, and the layer was put at the interface by hand. The potentials have no explicit long-range electrostatics. PET-MAD's energies favour large dipoles more than r²SCAN's do, so it probably exaggerates differences between layers. The slab's free faces can set its gap. The melt's height is fixed by an assumed volume for each oxide, which the added thickness mostly repeats.", "note": "This is one small glass. Its step scatters from glass to glass by 0.6 to 1.2 V, depending on the layer, so only the mean of many is a prediction. A state's shares are as the DFT code divides it among the atoms, and another division would give other shares.", "zero_of_the_shifts": "The blank only adds HfO₂ to HfO₂, which should shift nothing, yet its vacuum step lies 0.26 ± 0.05 V from that of the stack with no layer, for an unknown cause. So the zero of these shifts is unsure by about that much, and those from the blank were mostly more negative than the measured ones.", "threshold_shift_of_all_cells_V": {"mean": -0.289, "standard_error": 0.06, "cells": 124, "mean_from_the_stack_with_no_layer": -0.02}, "r2SCAN": {"vacuum_step_hafnia_less_silica_eV": -2.086, "slab_gap_eV": 1.444, "highest_filled_state_shares": {"O": 0.95, "Si": 0.0, "Hf": 0.01, "Zr": 0.03, "Ce": 0.0}, "lowest_empty_state_shares": {"O": 0.04, "Si": 0.0, "Hf": 0.0, "Zr": 0.0, "Ce": 0.95}, "threshold_shift_V": 0.261, "largest_force_left_eV_per_angstrom": 0.085, "dopants": {"Ce": {"effective_coordination_number": 5.17, "oxygen_bond_angstrom": 2.266, "share_of_its_oxygens_on_Si": 0.2, "share_of_its_oxygens_on_Hf": 0.6}, "Zr": {"effective_coordination_number": 5.5, "oxygen_bond_angstrom": 2.088, "share_of_its_oxygens_on_Si": 0.29, "share_of_its_oxygens_on_Hf": 0.68}}, "Si_O_Si_bridges": 42, "oxygens_on_one_Si": 12, "O_O_bonds": 0}, "structure_from_the_learned_potentials": {"cell_angstrom": [10.5, 10.5, 29.0], "elements": "O Si O O O O O O Si Si O O O Si O O O Si O O Si O O O Si Si O Si Si Si Si O O O O O O Si Si O Si O Si O O O O O Si Si O O O Si O O O Si O O Si O Si O O Si Si O O O O O Hf O O O Hf O O O O O O O O O Hf O Hf O O O O O O O Hf O O O O O Hf O Hf O O O Hf O Hf Hf Hf O O O Hf O Hf Hf O O O Hf Hf O Hf O Hf O O Hf O O O Hf O Hf Hf Hf O Hf O O O O O O O O Zr O Zr Ce Zr Zr O O O O O Zr O Zr O Ce O O", "tags": "110000110001111101010001101100011000100010010101110001001001010101101000212111222211222212122122111221111212222212121111211221222122111112122111111111111111111111111111", "positions_angstrom": [[0.96, 4.519, 11.584], [0.74, 1.204, 9.373], [7.84, 9.416, 5.702], [8.157, 5.403, 7.491], [1.144, 0.239, 5.948], [3.814, 4.537, 5.689], [7.307, 8.88, 10.102], [6.779, 0.946, 9.73], [5.002, 1.686, 6.224], [2.759, 5.348, 6.652], [5.724, 2.92, 5.478], [4.944, 3.113, 14.523], [4.923, 9.74, 10.336], [2.008, 10.386, 12.052], [7.922, 7.063, 11.856], [5.223, 7.583, 11.854], [7.448, 3.324, 8.999], [10.141, 3.765, 11.015], [1.737, 1.59, 8.07], [0.908, 9.564, 12.949], [8.158, 5.497, 5.863], [0.932, 2.723, 5.75], [3.029, 6.828, 6.07], [9.382, 4.757, 9.923], [8.451, 8.501, 11.17], [9.995, 9.21, 8.754], [9.792, 8.502, 10.224], [2.182, 4.674, 12.616], [6.322, 9.556, 6.268], [4.019, 7.942, 6.686], [8.679, 4.283, 8.541], [5.109, 5.606, 10.056], [5.289, 5.24, 15.99], [1.177, 5.092, 6.55], [6.14, 9.698, 7.886], [0.122, 8.522, 5.706], [1.994, 3.774, 13.985], [4.744, 5.787, 8.548], [5.435, 4.437, 5.933], [9.903, 0.354, 8.804], [6.408, 6.669, 12.429], [5.652, 0.36, 5.607], [0.051, 3.935, 6.328], [7.324, 1.53, 14.205], [9.838, 3.474, 7.723], [5.301, 3.04, 10.345], [8.956, 8.503, 7.742], [1.511, 0.303, 10.531], [6.034, 3.918, 15.423], [6.197, 2.335, 9.162], [4.578, 7.365, 8.122], [5.369, 8.294, 5.854], [9.338, 4.465, 5.374], [4.749, 9.138, 11.839], [8.583, 6.984, 5.463], [2.973, 9.179, 6.595], [0.184, 2.489, 10.157], [1.333, 9.26, 6.552], [5.412, 1.902, 7.769], [3.576, 4.231, 11.879], [9.041, 8.372, 6.12], [2.626, 1.153, 12.842], [1.845, 1.586, 6.451], [8.583, 9.553, 12.376], [5.596, 4.886, 7.495], [5.006, 4.416, 11.165], [6.279, 9.934, 9.476], [3.397, 1.702, 6.041], [6.975, 8.19, 18.806], [3.217, 5.222, 8.234], [0.969, 8.95, 8.109], [6.674, 5.241, 5.234], [6.478, 7.787, 23.34], [2.208, 2.427, 16.219], [10.435, 6.048, 23.713], [9.864, 7.8, 14.468], [7.988, 9.527, 17.497], [9.189, 2.492, 19.986], [2.376, 9.544, 23.76], [5.181, 9.536, 23.709], [2.695, 4.289, 21.936], [10.476, 4.3, 21.75], [4.455, 9.53, 19.955], [6.45, 2.782, 19.358], [2.377, 6.038, 23.754], [7.951, 0.79, 21.949], [6.477, 0.787, 23.336], [7.623, 9.541, 23.766], [10.447, 4.256, 19.594], [10.482, 0.791, 21.753], [6.577, 6.985, 14.035], [10.427, 2.552, 23.704], [2.701, 0.789, 21.945], [7.387, 4.388, 14.604], [5.232, 7.781, 21.751], [7.954, 7.794, 21.955], [6.181, 0.025, 14.763], [3.7, 4.277, 18.204], [8.267, 9.919, 15.538], [5.224, 4.286, 21.743], [2.371, 2.543, 23.755], [4.075, 1.038, 17.999], [5.324, 0.937, 19.522], [9.743, 9.546, 20.141], [2.526, 6.023, 18.092], [10.484, 7.805, 21.76], [1.866, 8.055, 18.5], [7.948, 4.295, 21.943], [3.815, 6.038, 22.227], [7.618, 2.54, 23.755], [9.066, 6.044, 22.239], [1.227, 4.293, 23.333], [5.415, 7.214, 15.903], [5.23, 0.783, 21.748], [9.277, 6.183, 20.111], [5.18, 6.032, 23.705], [5.205, 7.667, 19.582], [10.159, 1.36, 14.011], [0.194, 7.78, 19.598], [8.062, 6.356, 18.423], [5.176, 2.539, 23.702], [1.581, 0.511, 18.416], [6.121, 9.098, 16.346], [1.233, 7.794, 23.343], [1.228, 0.793, 23.338], [6.387, 5.798, 19.35], [3.817, 9.54, 22.232], [7.623, 6.037, 23.764], [9.061, 2.544, 22.23], [1.116, 4.104, 17.883], [10.433, 9.552, 23.724], [3.812, 2.54, 22.225], [3.973, 2.497, 20.118], [6.62, 2.985, 16.638], [6.85, 0.479, 18.324], [8.812, 2.847, 14.135], [8.82, 4.44, 18.286], [6.473, 4.288, 23.331], [10.477, 0.866, 19.573], [9.07, 9.544, 22.244], [2.702, 7.792, 21.948], [5.117, 4.26, 19.63], [9.96, 4.924, 14.545], [7.655, 6.65, 16.446], [1.48, 9.4, 15.799], [3.155, 9.2, 12.074], [9.417, 7.924, 18.043], [1.193, 2.597, 19.863], [3.745, 7.993, 15.209], [2.291, 6.22, 13.062], [8.539, 6.311, 14.686], [3.951, 6.081, 20.117], [9.657, 9.997, 13.98], [3.002, 9.639, 17.118], [2.552, 2.432, 18.345], [0.805, 4.015, 15.833], [4.314, 7.303, 17.756], [9.255, 0.709, 17.948], [1.701, 5.971, 16.238], [6.076, 5.082, 12.216], [4.297, 0.49, 15.314], [3.281, 2.06, 14.502], [9.545, 2.948, 16.176], [8.06, 2.475, 17.908], [5.606, 9.861, 13.011], [1.716, 7.682, 14.418], [9.157, 3.379, 12.221], [1.201, 5.914, 19.63]]}, "structure_after_r2SCAN": {"cell_angstrom": [10.5, 10.5, 29.0], "elements": "O Si O O O O O O Si Si O O O Si O O O Si O O Si O O O Si Si O Si Si Si Si O O O O O O Si Si O Si O Si O O O O O Si Si O O O Si O O O Si O O Si O Si O O Si Si O O O O O Hf O O O Hf O O O O O O O O O Hf O Hf O O O O O O O Hf O O O O O Hf O Hf O O O Hf O Hf Hf Hf O O O Hf O Hf Hf O O O Hf Hf O Hf O Hf O O Hf O O O Hf O Hf Hf Hf O Hf O O O O O O O O Zr O Zr Ce Zr Zr O O O O O Zr O Zr O Ce O O", "tags": "110000110001111101010001101100011000100010010101110001001001010101101000212111222211222212122122111221111212222212121111211221222122111112122111111111111111111111111111", "positions_angstrom": [[1.002, 4.594, 11.422], [0.736, 1.216, 9.334], [7.84, 9.416, 5.702], [8.157, 5.403, 7.491], [1.144, 0.239, 5.948], [3.814, 4.537, 5.689], [7.301, 8.865, 10.086], [6.851, 0.937, 9.705], [5.002, 1.686, 6.224], [2.759, 5.348, 6.652], [5.724, 2.92, 5.478], [4.994, 3.292, 14.294], [4.912, 9.797, 10.252], [2.073, 10.433, 11.918], [7.972, 7.064, 11.82], [5.237, 7.589, 11.675], [7.448, 3.324, 8.999], [10.179, 3.817, 10.92], [1.737, 1.59, 8.07], [0.938, 9.64, 12.769], [8.158, 5.497, 5.863], [0.932, 2.723, 5.75], [3.029, 6.828, 6.07], [9.398, 4.819, 9.876], [8.468, 8.523, 11.135], [9.995, 9.21, 8.754], [9.813, 8.493, 10.215], [2.226, 4.779, 12.433], [6.322, 9.556, 6.268], [4.019, 7.942, 6.686], [8.679, 4.283, 8.541], [5.174, 5.568, 10.023], [5.351, 5.391, 15.803], [1.177, 5.092, 6.55], [6.14, 9.698, 7.886], [0.122, 8.522, 5.706], [2.021, 3.899, 13.805], [4.744, 5.787, 8.548], [5.435, 4.437, 5.933], [9.903, 0.354, 8.804], [6.406, 6.689, 12.294], [5.652, 0.36, 5.607], [0.051, 3.935, 6.328], [7.333, 1.639, 14.002], [9.838, 3.474, 7.723], [5.336, 2.984, 10.352], [8.956, 8.503, 7.742], [1.569, 0.301, 10.415], [6.087, 4.075, 15.212], [6.221, 2.31, 9.146], [4.578, 7.365, 8.122], [5.369, 8.294, 5.854], [9.338, 4.465, 5.374], [4.771, 9.146, 11.728], [8.583, 6.984, 5.463], [2.973, 9.179, 6.595], [0.19, 2.496, 10.129], [1.333, 9.26, 6.552], [5.412, 1.902, 7.769], [3.606, 4.216, 11.778], [9.041, 8.372, 6.12], [2.693, 1.224, 12.656], [1.845, 1.586, 6.451], [8.586, 9.599, 12.315], [5.596, 4.886, 7.495], [5.059, 4.382, 11.12], [6.304, 9.947, 9.451], [3.397, 1.702, 6.041], [7.109, 8.352, 18.573], [3.217, 5.222, 8.234], [0.969, 8.95, 8.109], [6.674, 5.241, 5.234], [6.603, 7.964, 23.014], [2.269, 2.53, 15.974], [10.559, 6.225, 23.387], [9.969, 7.9, 14.27], [8.105, 9.672, 17.278], [9.293, 2.656, 19.666], [2.501, 9.721, 23.434], [5.306, 9.713, 23.383], [2.82, 4.466, 21.61], [10.6, 4.477, 21.424], [4.555, 9.708, 19.628], [6.552, 2.952, 19.088], [2.502, 6.216, 23.428], [8.075, 0.967, 21.623], [6.601, 0.964, 23.01], [7.747, 9.718, 23.44], [10.545, 4.431, 19.282], [10.606, 0.968, 21.427], [6.555, 7.093, 13.868], [10.552, 2.728, 23.378], [2.825, 0.966, 21.619], [7.455, 4.534, 14.416], [5.356, 7.958, 21.425], [8.078, 7.971, 21.629], [6.238, 0.118, 14.568], [3.795, 4.439, 17.902], [8.319, 10.03, 15.333], [5.349, 4.463, 21.417], [2.495, 2.72, 23.429], [4.186, 1.217, 17.69], [5.428, 1.118, 19.208], [9.826, 9.71, 19.815], [2.633, 6.186, 17.799], [10.608, 7.982, 21.434], [1.955, 8.222, 18.164], [8.072, 4.472, 21.617], [3.94, 6.215, 21.9], [7.743, 2.718, 23.429], [9.19, 6.221, 21.913], [1.352, 4.47, 23.007], [5.488, 7.366, 15.679], [5.355, 0.96, 21.422], [9.392, 6.358, 19.795], [5.305, 6.209, 23.379], [5.317, 7.84, 19.278], [10.211, 1.473, 13.853], [0.299, 7.946, 19.277], [8.168, 6.506, 18.113], [5.3, 2.716, 23.376], [1.714, 0.655, 18.164], [6.167, 9.245, 16.166], [1.358, 7.971, 23.017], [1.352, 0.97, 23.012], [6.474, 5.967, 19.002], [3.941, 9.717, 21.906], [7.748, 6.214, 23.438], [9.185, 2.721, 21.904], [1.22, 4.271, 17.605], [10.557, 9.729, 23.398], [3.936, 2.717, 21.899], [4.07, 2.674, 19.802], [6.67, 3.116, 16.4], [6.966, 0.662, 18.042], [8.825, 2.922, 13.979], [8.918, 4.61, 17.991], [6.598, 4.465, 23.005], [10.586, 1.028, 19.263], [9.194, 9.721, 21.918], [2.826, 7.969, 21.622], [5.226, 4.433, 19.308], [10.018, 5.057, 14.341], [7.74, 6.835, 16.162], [1.564, 9.603, 15.516], [3.187, 9.217, 12.018], [9.538, 8.07, 17.726], [1.29, 2.766, 19.566], [3.815, 8.15, 14.984], [2.376, 6.33, 12.805], [8.6, 6.446, 14.386], [4.058, 6.249, 19.808], [9.747, 10.1, 13.847], [3.087, 9.838, 16.838], [2.66, 2.61, 18.067], [0.859, 4.15, 15.59], [4.383, 7.475, 17.498], [9.378, 0.85, 17.654], [1.801, 6.113, 15.946], [6.106, 5.095, 12.16], [4.36, 0.638, 15.072], [3.348, 2.209, 14.266], [9.592, 3.074, 15.976], [8.159, 2.618, 17.635], [5.666, 9.855, 12.866], [1.803, 7.809, 14.173], [9.176, 3.467, 12.109], [1.307, 6.087, 19.324]]}, "run_times": ["melt and quench of 2 cells with the learned potential PET-MAD, 64 runs (168 atoms): 2,177 to 7,781 s each on 4 vCPUs (AMD EPYC, Intel Xeon).", "r²SCAN relaxation, 128 runs (168 atoms): 385 to 3,536 s each on 16 vCPUs (AMD EPYC, Intel Xeon).", "HSE06 single point, 4 runs (168 atoms): 550 to 2,776 s each on 16 vCPUs (AMD EPYC, Intel Xeon)."]}